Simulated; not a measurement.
{"formula": "C8H5ClO3", "space_group": "P2_1/c", "property": "relaxed structure and formation energy", "method": {"name": "r²SCAN+rVV10", "program": "dft", "known_error": "On molecular and organic crystals with hydrogen in our tests, none with a Hubbard U, it put 14 formation energies 0.1 eV per atom below their measured enthalpies, and made volumes 5% too small, on average. Its competing phases and elements may have used any of our builds. Put on one zero, their energies agreed within 0.13 meV per atom in nine of ten, but about one magnetic run in fifty ended in another state."}, "notes": ["The hull is built from a list of measured and predicted phases of these elements, in the same method. Most of those were relaxed by a learned potential and then loosely by DFT, which in a few left the potential's cell as it was.", "The formation energy leaves out zero-point energy, which matters with so much hydrogen.", "The cohesive energy is relative to free atoms, and not to free molecules.", "An organic compound can lie far above the hull and still keep, since its bonds change only over high barriers.", "The groups are judged by their atoms' distances, and leave out bonds to metals.", "A label such as C1 counts that element's sites, in the structure's order.", "The formation energy is relative to graphite, H₂ molecules, O₂ molecules and Cl₂ molecules.", "Our list of phases has no other structure of this formula, so none was compared.", "In a crystal of molecules, the gap in r²SCAN+rVV10 was typically 35 to 45% narrower than by G₀W₀ in our tests."], "values": {"formation_energy_eV_per_atom": -0.317, "energy_above_hull_meV_per_atom": 283, "cohesive_energy_eV_per_atom": 5.21, "band_gap_eV": 2.44, "gap_is_direct": true, "least_direct_gap_eV": 2.44, "density_g_per_cm3": 1.77, "volume_Å3_per_atom": 10.2, "magnetic_order": "none", "covalent_groups_of_non_metals_per_formula_unit": {"C8H5ClO3": 1}, "dimensions_of_bonding": 0, "is_polar": false, "nearest_neighbours_Å": {"H–O": 1.0, "C–H": 1.08, "C–O": 1.22, "C–C": 1.39, "C–Cl": 1.73}, "neighbours": {"C1 and C6": "3 C at 1.40 to 1.47 Å", "C2 and C7": "1 H at 1.08 Å and 2 C at 1.39 to 1.40 Å (C–C–C 120 to 121°)", "C3": "1 O at 1.33 Å and 2 C at 1.41 and 1.42 Å", "C4 and C8": "1 H at 1.10 Å, 1 O at 1.22 to 1.24 Å and 1 C at 1.45 to 1.47 Å (O–C–C 123 to 124°)", "C5": "2 C at 1.39 Å (121° apart) and 1 Cl at 1.73 Å", "H1, H3, H4 and H5": "1 C at 1.08 to 1.10 Å", "H2": "1 O at 1.00 Å, facing 1 O at 1.66 Å (O–H···O 148°)", "O1": "1 H at 1.00 Å and 1 C at 1.33 Å", "O2 and O3": "1 C at 1.22 to 1.24 Å", "Cl": "1 C at 1.73 Å"}, "lowest_mixture_of_other_formulas": [{"formula": "C", "share_of_atoms": 0.441}, {"formula": "(H3O)Cl·2H2O", "space_group": "Cc", "share_of_atoms": 0.324, "formation_energy_eV_per_atom": -1.036, "structure_is_from": "the Materials Project"}, {"formula": "(H3O)Cl", "space_group": "R3m", "share_of_atoms": 0.147, "formation_energy_eV_per_atom": -0.969, "structure_is_from": "the Materials Project"}, {"formula": "CO2", "space_group": "Pa-3", "share_of_atoms": 0.088, "formation_energy_eV_per_atom": -1.384, "structure_is_from": "the Materials Project"}], "energy_above_that_mixture_meV_per_atom": 283}, "structure": {"cell": {"a": 7.425, "b": 3.757, "c": 25.222, "beta": 99.57}, "sites": [["C", "4e", 0.0264, 0.1033, 0.3754], ["C", "4e", 0.0409, 0.6987, 0.0781], ["C", "4e", 0.0842, 0.0954, 0.6646], ["C", "4e", 0.2085, 0.2193, 0.3675], ["C", "4e", 0.2153, 0.5994, 0.071], ["C", "4e", 0.2638, 0.188, 0.6577], ["C", "4e", 0.3272, 0.0925, 0.6104], ["C", "4e", 0.3796, 0.113, 0.1993], ["H", "4e", 0.0464, 0.1459, 0.952], ["H", "4e", 0.117, 0.1759, 0.232], ["H", "4e", 0.258, 0.1039, 0.3323], ["H", "4e", 0.4624, 0.1761, 0.6047], ["H", "4e", 0.5154, 0.0351, 0.1912], ["O", "4e", 0.0179, 0.1936, 0.7082], ["O", "4e", 0.3009, 0.0669, 0.8966], ["O", "4e", 0.3307, 0.0281, 0.242], ["Cl", "4e", 0.2948, 0.7274, 0.0132]], "relaxed_in": "r²SCAN+rVV10", "before_relaxation": {"source": "a measured one from the Crystallography Open Database", "space_group": "P2_1/c", "cell": {"a": 7.555, "b": 3.914, "c": 25.676, "beta": 97.92}, "sites": [["C", "4e", 0.0238, 0.1213, 0.3744], ["C", "4e", 0.0426, 0.7115, 0.0797], ["C", "4e", 0.0829, 0.0684, 0.6638], ["C", "4e", 0.2038, 0.233, 0.3655], ["C", "4e", 0.2124, 0.614, 0.0716], ["C", "4e", 0.2575, 0.1615, 0.656], ["C", "4e", 0.3198, 0.0697, 0.6093], ["C", "4e", 0.3715, 0.1496, 0.1966], ["H", "4e", 0.032, 0.169, 0.9454], ["H", "4e", 0.0894, 0.2351, 0.2274], ["H", "4e", 0.247, 0.153, 0.336], ["H", "4e", 0.436, 0.142, 0.6023], ["H", "4e", 0.485, 0.099, 0.1881], ["O", "4e", 0.0139, 0.1601, 0.7076], ["O", "4e", 0.2941, 0.0661, 0.8931], ["O", "4e", 0.3266, 0.0628, 0.2383], ["Cl", "4e", 0.2913, 0.7317, 0.0139]]}}, "measured": ["Measured at 291 K: a = 7.555 Å, b = 3.914 Å, c = 25.676 Å and β = 97.92° (Jiang et al., Acta Crystallographica E, 2008; COD 2219110). The relaxed volume is 7.7% smaller. In the measured cell, the relaxed fractional coordinates put every atom but H within 0.17 Å of its measured place, and every H within 0.35 Å. A measured place of H is often rough, above all where it was found with X-rays, which hardly see H and put it too near the atom that it is bonded to."], "notes_on_the_results": {"notes": ["DFT reaches this structure both by itself and after a learned potential has taken the relaxation's first steps. No distortion of lower symmetry was looked for, except any that an order of spins or orbitals brings, so the crystal may be unstable against one.", "Its volume ends 8% smaller than in the measured structure from which it began. The calculation leaves out thermal and zero-point expansion.", "The strongest bonds, judged by their lengths, form separate C₈H₅O₃Cl groups, and the shortest contact between those is H–O at 2.29 Å. Between atoms other than H it is C–O at 2.86 Å.", "No moments survive from a start with parallel spins.", "The band gap is direct, at the zone-boundary point k = (0.5, 0, 0). The conduction bands are as low at a point near k = (0.4, 0, −0.4), to within 0.01 eV. Here k is in the reciprocal axes of the conventional cell."]}, "run_times": {"relaxation_and_ground_state": ["The learned potential PET-MAD, first guess at the structure, which DFT may not use (68 atoms): 33 s on 4 vCPUs (AMD EPYC).", "r²SCAN+rVV10 single point, 2 runs (68 atoms, 18 k-points, spin-polarised): 25 to 26 s each on 16 vCPUs (Intel Xeon).", "r²SCAN+rVV10 relaxation, 4 runs (68 atoms): from 11 s (18 k-points, 7 steps) to 65 s (18 k-points, 14 steps) on 16 vCPUs, summing to 2.1 min.", "r²SCAN+rVV10 single point with band energies, 2 runs (68 atoms, 18 k-points): 11 s (bands at 38 k-points) and 16 s (bands at 62 k-points) on 16 vCPUs (AMD EPYC).", "Together these used 57 vCPU-minutes."]}}